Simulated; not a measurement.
{"material": "amorphous B₀.₉Dy₀.₁O₁.₅ on 4H-SiC", "family": "amorphous insulators on GaN and silicon carbide", "design": {"channel": "4H-SiC", "host": "B", "guest": "Dy", "share": 0.1, "nitrogen": 0}, "what": "one cell of amorphous B₀.₉Dy₀.₁O₁.₅", "formula": "Dy5B45O75", "method": "Quenched from the melt with the learned potential PET-MAD, which also gave the vibrations, and relaxed with its cell in r²SCAN (our DFT code). The gap with vibrations is from one snapshot, so its difference from the gap at rest is noisy. A gap is at Γ. It passes over one filled level for every 20 anions, and up to as many empty ones that are spread over fewer than ten atoms. The optical permittivity is from r²SCAN in VASP.", "check_against_measurements": {"summary": "Barriers for holes were compared with 18 photoemission values from three groups, mostly of simple oxides on GaN. A change of insulator within one group's values was 0.63 eV off, against 1.03 eV for predicting no change, but among the metal oxides alone it was hardly better than predicting no change. Barriers for electrons failed the same check (1.6 eV off, no better than no change), and oxynitrides, the interface's own dipole and the other properties are unchecked.", "properties": {"barrier for holes": {"bar": "missed, with an error in a change of 0.63 eV, where 0.5 was allowed and predicting no change gives 1.03", "least_change_taken_as_resolved": "0.65 eV"}}, "failed": {"barrier for electrons": "an error in a change of 1.63 eV, against a bar of 0.50 and 1.60 for predicting no change"}}, "known_limit": "Against 12 measured cases on GaN and SiC, ten of this method's conduction edges were within about 0.8 eV, as often high as low. MgO's was about 3 eV too low, and that of an oxide of Al and Ti 1.5 eV too high. So a change in the barrier for electrons between insulators was no better than predicting none. Where our DFT code holds a lanthanide's 4f shell in the core, it uses pslibrary's PAW files with an added f projector. That projector was set by agreement with VASP, so a repeat in VASP isn't wholly independent.", "caveats": ["The learned potential treated Dy as Y. DFT has Dy with its 4f shell in the core, so the edges leave out any 4f levels.", "By our own rule, a cell is partly crystallised if its cations' strongest Bragg peak is over half a perfect crystal's. Glassy ones have 0.15 to 0.4 of it, and some lie between.", "The hybrid's gaps of these glasses can miss those of real films by about 2 eV either way. Silica's is 9.9 eV against a measured 8.9 (Afanas'ev and Stesmans, 2000), and MgO's barriers on GaN are 2.3 eV for holes and 0.1 for electrons, against a measured 1.2 and 2.8 (Supardan and colleagues, 2019)."], "quench_ps": 14.4, "partly_crystallised": false, "density_g_cm3": 2.163, "optical_permittivity_zz": 2.089, "gap_ev": {"r2scan": 5.38, "hse06": 6.356, "dielectric_dependent_pbe0": 9.305, "dielectric_dependent_pbe0_with_vibrations": 9.174}, "cations": {"B": {"anions_around": 3.0, "median_bond_angstrom": 1.367}, "Dy": {"anions_around": 6.0, "median_bond_angstrom": 2.283}}, "largest_force_left_ev_angstrom": 0.982, "structure_from_learned_potential": {"lattice_angstrom": [[12.278, 0.0, 0.0], [0.0, 12.278, 0.0], [0.0, 0.0, 12.278]], "sites_fractional": [["O", 0.4801, 0.5299, 0.3736], ["O", 0.0184, 0.6205, 0.6708], ["O", 0.4652, 0.33, 0.3578], ["O", 0.1254, 0.4415, 0.1873], ["B", 0.4487, 0.4005, 0.6713], ["O", 0.331, 0.4457, 0.4599], ["B", 0.6571, 0.7004, 0.5855], ["O", 0.6202, 0.4798, 0.7611], ["B", 0.5692, 0.3053, 0.3864], ["O", 0.3584, 0.729, 0.3207], ["O", 0.6217, 0.1712, 0.5944], ["O", 0.7282, 0.6338, 0.5295], ["B", 0.3127, 0.6821, 0.6937], ["O", 0.1745, 0.5959, 0.3973], ["B", 0.9166, 0.6667, 0.6791], ["O", 0.9066, 0.2261, 0.8793], ["B", 0.2696, 0.9935, 0.5377], ["B", 0.0424, 0.6901, 0.1728], ["B", 0.6899, 0.4819, 0.8471], ["B", 0.3086, 0.9819, 0.1867], ["B", 0.8548, 0.8379, 0.879], ["Dy", 0.3799, 0.1916, 0.2612], ["B", 0.9155, 0.2547, 0.9875], ["B", 0.1672, 0.021, 0.3315], ["O", 0.0578, 0.7064, 0.2847], ["B", 0.7993, 0.9663, 0.0119], ["B", 0.134, 0.8824, 0.7637], ["O", 0.9693, 0.4709, 0.2906], ["B", 0.7358, 0.6003, 0.4251], ["O", 0.6508, 0.6162, 0.3543], ["O", 0.3465, 0.2852, 0.0967], ["B", 0.5804, 0.2722, 0.5756], ["O", 0.7912, 0.4668, 0.2215], ["O", 0.9392, 0.9494, 0.6214], ["Dy", 0.3444, 0.6246, 0.4671], ["O", 0.5331, 0.9172, 0.4614], ["B", 0.032, 0.4982, 0.2], ["B", 0.6087, 0.0053, 0.0297], ["O", 0.2804, 0.8822, 0.1595], ["O", 0.1771, 0.9303, 0.5372], ["O", 0.6292, 0.2501, 0.3099], ["O", 0.102, 0.0519, 0.0858], ["B", 0.8605, 0.497, 0.3026], ["B", 0.3298, 0.302, 0.7989], ["O", 0.7243, 0.1289, 0.4314], ["O", 0.3224, 0.3127, 0.9098], ["O", 0.6939, 0.9494, 0.9807], ["O", 0.2133, 0.8816, 0.8447], ["O", 0.8411, 0.323, 0.0343], ["O", 0.8247, 0.0397, 0.0918], ["O", 0.8307, 0.7339, 0.9058], ["B", 0.3587, 0.2442, 0.9941], ["B", 0.0482, 0.1183, 0.0207], ["O", 0.2334, 0.2448, 0.3388], ["O", 0.2964, 0.214, 0.7413], ["O", 0.0424, 0.0923, 0.9087], ["O", 0.7253, 0.5782, 0.8919], ["O", 0.6787, 0.4177, 0.0733], ["O", 0.4068, 0.1501, 0.9669], ["Dy", 0.2828, 0.4582, 0.1079], ["O", 0.2845, 0.5412, 0.9413], ["B", 0.1146, 0.6868, 0.3772], ["B", 0.4086, 0.0437, 0.0149], ["B", 0.7053, 0.1704, 0.3311], ["O", 0.8305, 0.549, 0.3957], ["B", 0.7407, 0.0845, 0.1517], ["O", 0.3613, 0.6674, 0.7994], ["O", 0.3347, 0.438, 0.2696], ["B", 0.7506, 0.3756, 0.9994], ["O", 0.5028, 0.3073, 0.6461], ["O", 0.9532, 0.1081, 0.7353], ["O", 0.2085, 0.637, 0.6855], ["O", 0.319, 0.9765, 0.9632], ["O", 0.7668, 0.1333, 0.2467], ["O", 0.0071, 0.5874, 0.1387], ["O", 0.4814, 0.5044, 0.6366], ["Dy", 0.1561, 0.8939, 0.0411], ["O", 0.3823, 0.0495, 0.1334], ["B", 0.8943, 0.8604, 0.6707], ["B", 0.3208, 0.6011, 0.8699], ["B", 0.1385, 0.2088, 0.3899], ["B", 0.7997, 0.6456, 0.8462], ["O", 0.1107, 0.0994, 0.3828], ["O", 0.3654, 0.723, 0.6119], ["O", 0.6116, 0.3324, 0.486], ["B", 0.9699, 0.1425, 0.8403], ["B", 0.2914, 0.9672, 0.8583], ["O", 0.5086, 0.9887, 0.9936], ["B", 0.62, 0.9074, 0.5278], ["O", 0.3657, 0.3948, 0.7445], ["O", 0.723, 0.3863, 0.8916], ["B", 0.1078, 0.6822, 0.6927], ["O", 0.4694, 0.0846, 0.377], ["O", 0.8436, 0.6184, 0.7474], ["O", 0.0778, 0.2832, 0.4402], ["B", 0.675, 0.1001, 0.5267], ["B", 0.4539, 0.9954, 0.4356], ["O", 0.1381, 0.9147, 0.3467], ["B", 0.2988, 0.1091, 0.7051], ["O", 0.5942, 0.4807, 0.2279], ["O", 0.3271, 0.0238, 0.7723], ["B", 0.575, 0.5428, 0.3182], ["O", 0.6812, 0.9944, 0.5609], ["O", 0.0899, 0.7861, 0.7319], ["Dy", 0.1703, 0.4149, 0.3711], ["O", 0.1196, 0.763, 0.4618], ["B", 0.9947, 0.0139, 0.6944], ["O", 0.3516, 0.9623, 0.4726], ["O", 0.2745, 0.0875, 0.5998], ["O", 0.8938, 0.7604, 0.6231], ["B", 0.6904, 0.4557, 0.1766], ["O", 0.6348, 0.0749, 0.1162], ["O", 0.8592, 0.8772, 0.7759], ["B", 0.5705, 0.5485, 0.6885], ["B", 0.3338, 0.6925, 0.2276], ["O", 0.2595, 0.0433, 0.2704], ["O", 0.9951, 0.2129, 0.0528], ["O", 0.8804, 0.9098, 0.9616], ["B", 0.3992, 0.433, 0.3658], ["O", 0.6002, 0.6536, 0.6695], ["O", 0.3136, 0.6401, 0.1416], ["O", 0.6526, 0.8077, 0.5662], ["O", 0.0936, 0.9799, 0.7353], ["O", 0.0581, 0.7677, 0.1002], ["B", 0.143, 0.8705, 0.4481]]}, "structure_after_r2scan": {"lattice_angstrom": [[12.338, 0.868, -0.607], [0.868, 12.486, 0.369], [-0.607, 0.369, 12.555]], "sites_fractional": [["O", 0.4843, 0.4961, 0.3532], ["O", 0.0671, 0.6532, 0.7277], ["O", 0.481, 0.3041, 0.3461], ["O", 0.1157, 0.4992, 0.1915], ["B", 0.4993, 0.3776, 0.69], ["O", 0.355, 0.4253, 0.4491], ["B", 0.6465, 0.6815, 0.5019], ["O", 0.6785, 0.5469, 0.6954], ["B", 0.5727, 0.2506, 0.4051], ["O", 0.3747, 0.7166, 0.3412], ["O", 0.6536, 0.1199, 0.6412], ["O", 0.7236, 0.6643, 0.4318], ["B", 0.35, 0.6597, 0.7229], ["O", 0.2005, 0.6097, 0.4165], ["B", 0.9556, 0.6817, 0.7244], ["O", 0.8387, 0.2419, 0.8503], ["B", 0.3134, 0.9953, 0.5523], ["B", 0.066, 0.7261, 0.1943], ["B", 0.6959, 0.5154, 0.8025], ["B", 0.2906, 0.0055, 0.1977], ["B", 0.863, 0.8311, 0.9038], ["Dy", 0.3566, 0.2118, 0.2495], ["B", 0.8269, 0.2425, 0.9582], ["B", 0.1688, 0.0542, 0.3462], ["O", 0.1079, 0.7536, 0.2933], ["B", 0.7833, 0.9212, 0.0559], ["B", 0.1338, 0.9252, 0.7526], ["O", 0.9222, 0.4864, 0.1771], ["B", 0.7151, 0.6088, 0.3414], ["O", 0.613, 0.5997, 0.2948], ["O", 0.3134, 0.308, 0.0749], ["B", 0.6063, 0.2235, 0.6127], ["O", 0.735, 0.481, 0.1468], ["O", 0.9077, 0.9639, 0.6566], ["Dy", 0.3838, 0.5919, 0.4787], ["O", 0.568, 0.9334, 0.4374], ["B", 0.0084, 0.5486, 0.1865], ["B", 0.5937, 0.9787, 0.0718], ["O", 0.2712, 0.9073, 0.1777], ["O", 0.2268, 0.9376, 0.557], ["O", 0.6455, 0.1913, 0.3485], ["O", 0.0537, 0.0403, 0.0698], ["B", 0.82, 0.5131, 0.2082], ["B", 0.3573, 0.304, 0.7882], ["O", 0.7413, 0.0655, 0.4868], ["O", 0.3213, 0.3193, 0.8859], ["O", 0.6756, 0.9237, 0.0187], ["O", 0.2053, 0.9212, 0.8453], ["O", 0.7439, 0.3096, 0.9948], ["O", 0.813, 0.9584, 0.1528], ["O", 0.811, 0.7416, 0.8986], ["B", 0.3418, 0.259, 0.9848], ["B", 0.9803, 0.1028, 0.0025], ["O", 0.2143, 0.2695, 0.3218], ["O", 0.3378, 0.2252, 0.7214], ["O", 0.9857, 0.0978, 0.8915], ["O", 0.749, 0.577, 0.8699], ["O", 0.6012, 0.4485, 0.0126], ["O", 0.3949, 0.1572, 0.9837], ["Dy", 0.2703, 0.4845, 0.1111], ["O", 0.3546, 0.5369, 0.9709], ["B", 0.156, 0.7155, 0.3923], ["B", 0.3908, 0.0533, 0.0354], ["B", 0.7154, 0.0985, 0.3813], ["O", 0.8081, 0.5682, 0.2992], ["B", 0.7331, 0.0103, 0.2087], ["O", 0.4323, 0.6141, 0.8103], ["O", 0.3329, 0.4176, 0.2621], ["B", 0.6707, 0.3938, 0.9494], ["O", 0.5667, 0.2822, 0.6926], ["O", 0.9117, 0.1412, 0.712], ["O", 0.2494, 0.6831, 0.76], ["O", 0.2997, 0.9997, 0.9776], ["O", 0.7652, 0.04, 0.3072], ["O", 0.9856, 0.6573, 0.1935], ["O", 0.5167, 0.4695, 0.6295], ["Dy", 0.1603, 0.9012, 0.0428], ["O", 0.3583, 0.0657, 0.1447], ["B", 0.9094, 0.8678, 0.7131], ["B", 0.3958, 0.5718, 0.8931], ["B", 0.1352, 0.244, 0.3867], ["B", 0.8194, 0.6483, 0.8473], ["O", 0.117, 0.1364, 0.3965], ["O", 0.3755, 0.6698, 0.6258], ["O", 0.59, 0.2691, 0.5107], ["B", 0.9131, 0.1618, 0.8176], ["B", 0.2787, 0.9957, 0.8711], ["O", 0.4903, 0.9819, 0.0302], ["B", 0.6245, 0.8817, 0.5282], ["O", 0.411, 0.3862, 0.7472], ["O", 0.6592, 0.4256, 0.8415], ["B", 0.1429, 0.723, 0.7302], ["O", 0.4492, 0.0949, 0.3712], ["O", 0.8999, 0.6175, 0.7833], ["O", 0.0845, 0.327, 0.4341], ["B", 0.692, 0.0432, 0.5754], ["B", 0.4678, 0.0024, 0.4296], ["O", 0.1559, 0.9501, 0.3732], ["B", 0.3252, 0.1196, 0.7094], ["O", 0.5486, 0.4691, 0.1838], ["O", 0.3223, 0.049, 0.7952], ["B", 0.5498, 0.5201, 0.2777], ["O", 0.6759, 0.9385, 0.6021], ["O", 0.1071, 0.8317, 0.7151], ["Dy", 0.1841, 0.4392, 0.3676], ["O", 0.1697, 0.7843, 0.4747], ["B", 0.9664, 0.0429, 0.6911], ["O", 0.3899, 0.9613, 0.487], ["O", 0.3237, 0.0844, 0.6094], ["O", 0.9018, 0.7732, 0.6664], ["B", 0.6304, 0.4667, 0.1172], ["O", 0.625, 0.0259, 0.1654], ["O", 0.9197, 0.8689, 0.8245], ["B", 0.5954, 0.5349, 0.6209], ["B", 0.3456, 0.6886, 0.2492], ["O", 0.2394, 0.0721, 0.2701], ["O", 0.895, 0.1757, 0.0325], ["O", 0.8638, 0.8872, 0.9932], ["B", 0.4127, 0.4086, 0.3559], ["O", 0.5846, 0.5984, 0.5263], ["O", 0.3219, 0.6442, 0.1641], ["O", 0.6277, 0.7729, 0.5513], ["O", 0.0785, 0.0226, 0.7122], ["O", 0.0968, 0.7632, 0.1022], ["B", 0.1831, 0.8909, 0.4675]]}, "run_times": ["r²SCAN and HSE06 on the channel's crystal in our DFT code (8 atoms): 8 s on 16 vCPUs (Intel Xeon).", "melt, quench and vibrations of the glass with PET-MAD, 6 runs (125 atoms): 2,662 to 3,366 s each on 4 vCPUs (AMD EPYC).", "r²SCAN relaxation of the glass in our DFT code, 6 runs (125 atoms): 590 to 1,026 s each on 16 vCPUs (Intel Xeon).", "levels of the glass in our DFT code, once with HSE06 and twice with dielectric-dependent PBE0, 6 runs (125 atoms): 305 to 611 s each on 16 vCPUs (Intel Xeon).", "melt and quench of the insulator on the channel with PET-MAD, 10 runs (300 atoms): 1,285 to 2,053 s each on 16 vCPUs (AMD EPYC).", "r²SCAN relaxation of the stack in our DFT code, 10 runs (396 atoms): 357 to 697 s each on 16 vCPUs (Intel Xeon)."]}